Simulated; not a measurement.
{"formula": "MgFeSi2O6", "space_group": "C2/c", "property": "refractive index and optical absorption", "method": {"name": "r²SCAN+U by independent particles, moved to HSE06's gap, without excitons, local fields, phonons or spin–orbit coupling", "program": "dft", "known_error": "We have no test on magnets, and in our tests on 54 other crystals with direct gaps over 1.2 eV, it missed the refractive index measured below the gap by 3% on average."}, "notes": ["In a magnet one shift for all transitions is crude, and those within an ion's own shell, which colour many such crystals, are missing.", "The onsets share the error of HSE06's gap. In our tests on 44 magnetic insulators of 3d metals, HSE06 missed the measured gap, mostly an edge of absorption, by 0.7 eV on average, and was usually too wide.", "The remaining notes are on the crystal's structure and ground state.", "In our tests on oxides, the gap in r²SCAN with a U missed measured ones by 0.5 eV on average, and was about as often too wide as too narrow.", "r²SCAN+U can choose the wrong magnetic order, or give one to a crystal that really has none."], "structure": {"cell": {"a": 10.073, "b": 8.881, "c": 5.358, "beta": 112.02}, "sites": [["Mg", "4e", 0, 0.2385, 0.25], ["Fe", "4e", 0, 0.5969, 0.25], ["Si", "8f", 0.2063, 0.0883, 0.6959], ["O", "8f", 0.1184, 0.2418, 0.6494], ["O", "8f", 0.121, 0.404, 0.1765], ["O", "8f", 0.1523, 0.0288, 0.3779]], "relaxed_in": "r²SCAN+U (U = 2.5 eV on Fe)", "starting_structure": "a calculated one from the Alexandria database"}, "values": {"refractive_index_at_long_wavelengths": 1.69, "electronic_permittivity": 2.85, "refractive_index_at_589_nm": 1.7, "refractive_index_at_589_nm_by_polarisation": {"along b": 1.7, "at 23° from c": 1.7, "at 45° from a": 1.71}, "birefringence_at_long_wavelengths": 0.011, "birefringence_at_589_nm": 0.011, "abbe_number": 55, "onset_of_direct_absorption_at_1_per_μm_eV": 3.85, "onset_above_band_gap_eV": 0.38, "onset_of_direct_absorption_at_10_per_μm_eV": 6.56, "direct_absorption_at_589_nm_per_μm": 0, "efficiency_of_an_ideal_solar_cell_0.5_μm_thick_by_direct_absorption_percent": 0.1}, "measured": ["Measured on MgFeSi2O6 (phase not stated): refractive index 1.7268 (at 589 nm, greatest principal value).", "Measured on MgFeSi2O6 (phase not stated): refractive index 1.7117 (at 589 nm, least principal value).", "Measured on FeMgSi2O6 (phase not stated): refractive index 1.7079 (at 589 nm, least principal value)."], "ground_state": {"method": "r²SCAN+U", "program": "dft", "energy_above_hull_meV_per_atom": 32, "magnetic_order": "antiferromagnetic"}, "notes_on_the_results": {"notes": ["Every transition is moved up by 0.52 eV, which makes the least direct gap 3.48 eV, as in HSE06. That is also its band gap, to within 0.02 eV.", "The transition across r²SCAN+U's least direct gap is forbidden or nearly so: its Kane energy 2|p|²/m is under 0.01 eV. No transition at that point up to 3.0 eV higher has a mean Kane energy of 1 eV.", "Direct absorption that is under 1 per μm, but can still matter in a thick piece, begins at the least direct gap of 3.48 eV.", "Some polarisation reaches 1 per μm at 3.83 eV, and each has done so by 5.38 eV. But they don't all reach it at once until 5.83 eV.", "The remaining notes are on the crystal's structure and ground state.", "The crystal lies 32 meV per atom above another structure of this formula, one from the Materials Project in space group Pbca."]}, "run_times": {"this_property": ["HSE06 single point with band energies (40 atoms, 16 k-points, bands at 4 k-points, spin-polarised): 97 s on 16 vCPUs (AMD EPYC).", "r²SCAN+U single point with independent-particle optics, 2 runs (40 atoms, 112 k-points, spin-polarised): 66 s (1 k-point for the optics, 78 empty bands) and 59 min (124 empty bands) on 16 vCPUs (AMD EPYC).", "Together these used 16 vCPU-hours."]}}